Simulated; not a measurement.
{"formula": "KHgF3", "space_group": "Pm-3m", "property": "spin–orbit splittings at the band edges", "method": {"name": "r²SCAN with spin–orbit coupling", "program": "dft", "known_error": "In our tests on 11 semiconductors with no atom heavier than tellurium, r²SCAN's split-off energies were typically 5% under the measured ones (in Carrier and Wei, arXiv:cond-mat/0403409), while its gaps are usually too narrow, and its spin splittings have had only one test against measurement (Sakano et al., arXiv:1205.3005)."}, "notes": ["The bands, and so the gap, were made self-consistent with spin–orbit coupling, with no atom moved.", "The crystal has an inversion, which with time reversal keeps every level twofold, so no band's spins are split.", "Coordinates of k are in the reciprocal axes of the conventional cell.", "The remaining notes are on the crystal's structure and ground state.", "A real form can lie above another if it is made at high pressure or temperature. DFT can also misrank two forms, as r²SCAN puts rutile above anatase, and hcp Co above bcc.", "With spin–orbit coupling a gap in r²SCAN is usually too narrow, so it needn't be nearer the real one than the gap without."], "values": {"r²SCAN_gap_without_the_coupling_eV": 1.08, "r²SCAN_gap_with_the_coupling_eV": 0.96, "valence_top_at": "near k = (0.5, 0.5, 0.46)", "conduction_bottom_at": "Γ", "valence_spin_splitting_meV": 0, "valence_spin_splitting_coefficient_α_eV_Å": 0, "conduction_spin_splitting_meV": 0, "conduction_spin_splitting_coefficient_α_eV_Å": 0}, "structure": {"cell": {"a": 4.518}, "sites": [["K", "1a", 0, 0, 0], ["Hg", "1b", 0.5, 0.5, 0.5], ["F", "3c", 0, 0.5, 0.5]], "relaxed_in": "r²SCAN", "starting_structure": "a calculated one from the Materials Project"}, "ground_state": {"method": "r²SCAN", "program": "dft", "energy_above_hull_meV_per_atom": 57, "magnetic_order": "none"}, "notes_on_the_results": {"notes": ["Without the coupling, neither edge is a threefold level that lies clear of the other bands, so no split-off energy is given.", "The remaining notes are on the crystal's structure and ground state.", "The crystal lies 57 meV per atom above another structure of this formula, one from Alexandria in space group Pmma.", "At its size, the gap in r²SCAN is typically 20 to 40% too narrow, by our tests, and can be under half the real one."]}, "run_times": {"this_property": ["r²SCAN+SOC single point with band energies (5 atoms, 5×5×5 k-mesh, with a search for the band edges over many further k-points): 6 s on 16 vCPUs (AMD EPYC)."]}}